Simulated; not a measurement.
{"material": "amorphous SiO₂/largely crystalline HfO₂ with an oxide layer of 50% Sc and 50% Y", "family": "dipole layers between amorphous silica and largely crystalline hafnia", "design": {"dopant": "Y", "codopant": "Sc", "share": 50}, "added_cations_1e14_per_cm2": {"Sc": 3.63, "Y": 3.63}, "method": "Learned potentials made this structure. NEP89 quenched the two films, and PET-MAD relaxed them, and then, with every mass set to 25 u, melted the middle of the stack at 5000 K, held it at 3200 K for 4.5 ps, cooled it to 1400 K in 9 ps and then to 100 K, and relaxed it. r²SCAN in our DFT code at 500 eV (PAW, Γ point, dipole correction) then relaxed it for up to 12 steps, towards 0.12 eV/Å. Atoms tagged 0 stayed where the potentials put them, and those tagged 2 moved as one body. The undoped stacks' and crystalline oxides' values were calculated beforehand in our DFT code, with the same PAW files. A threshold shift is the vacuum step of a blank, which is the same stack with a layer of HfO₂, less this stack's.", "check_against_measurements": {"summary": "This method missed its check against measured shifts twice. At first, against the stack with no layer, only three of La, Al, Y, Mg and Sc had the right sign, where four were asked. The blank was brought in after that, and Ti, Ta, Sr and three lanthanides were tried, the last with Y standing in for them in the melt. Differences between layers were then 0.32 V off (root mean square), where 0.25 was allowed and predicting no change gives 0.44. Against the blank, ten of the 11 shifts were too negative, and two of the three measured as positive weren't reproduced. The most negative shift was about twice the largest reported for it, and for the four new elements with negative measured shifts, differences were no better than predicting none. So the check supports a large change's direction, and not its size. Most measured doses are unknown, and two values are inferred from abstracts. The other elements, and the gap, thickness and energy, are unchecked.", "properties": {"threshold shift": {"bar": "missed, with differences between layers 0.32 V off, where 0.25 was allowed and predicting no change gives 0.44, and two of three measured positive shifts not reproduced", "least_change_taken_as_resolved": "0.75 V"}}}, "limits": "There is no silicon channel, gate metal or fixed charge, and the layer was put at the interface by hand. The potentials have no explicit long-range electrostatics. PET-MAD's energies favour large dipoles more than r²SCAN's do, so it probably exaggerates differences between layers. The slab's free faces can set its gap. The melt's height is fixed by an assumed volume for each oxide, which the added thickness mostly repeats.", "zero_of_the_shifts": "The blank only adds HfO₂ to HfO₂, which should shift nothing, yet its vacuum step lies 0.26 ± 0.05 V from that of the stack with no layer, for an unknown cause. So the zero of these shifts is unsure by about that much, and those from the blank were mostly more negative than the measured ones.", "cells": 128, "threshold_shift_V": {"mean": -0.287, "standard_error": 0.081}, "added_thickness_angstrom": {"mean": 2.338, "standard_error": 0.025}, "slab_gap_r2SCAN_plus_HSE06_opening_eV": {"mean": 5.039, "standard_error": 0.048}, "energy_per_cation_from_crystalline_oxide_eV": {"mean": 0.103, "standard_error": 0.027}, "single_cells_shifts_V": [-0.64, -1.71, -0.95, -1.3, -0.15, 1.33, -0.08, -1.35, -2.12, -0.1, -1.28, 0.2, -0.87, -0.66, -0.94, 0.14, -2.74, -1.0, -0.64, 0.56, -0.81, 0.21, -0.29, -0.8, 0.57, 0.47, -0.97, -0.5, -0.51, -1.33, -1.41, -0.58, 0.53, 0.04, 1.55, -0.54, -1.07, 1.01, -0.69, -0.32, 0.1, 0.04, -0.34, -2.5, -0.02, 0.4, -0.34, -0.64, 0.19, -0.4, 1.16, 0.99, -1.55, -0.88, 1.17, 0.24, -0.95, -1.4, -0.87, -1.15, -0.29, -0.54, -0.41, -2.32, -0.98, -0.13, 1.28, 1.35, 0.21, -0.29, -0.26, 0.7, 0.45, 0.19, -2.0, 0.48, -0.61, 0.87, -1.2, -0.4, -1.22, 0.16, -1.0, -0.15, 0.52, 1.26, 0.4, 1.37, 0.05, 0.33, 0.79, -1.86, 0.2, 0.78, -0.09, 0.6, -0.32, -1.17, -2.28, -0.09, -1.35, -0.22, 1.19, -0.32, 0.48, -0.43, 0.43, 1.14, -1.0, -0.67, -0.56, -1.59, 0.7, -0.36, 0.35, 1.01, -1.24, -1.18, -0.53, 0.61, 0.02, -0.3, 1.42, -0.48, -0.94, -1.33, -0.19, 0.69], "report": "Means over 128 cells, each ± its standard error. Learned potentials melted, quenched and relaxed them, and r²SCAN relaxed their middles further.\nThreshold shift from the blank: −0.29 ± 0.08 V. Single cells scatter by 0.91 V, with quartiles of −0.94, −0.31 and +0.40 V.\nThat is a dipole of −0.11 ± 0.03 D for each added cation, counted positive where the hafnia's side is positive.\nFrom the stack with no layer, the shift would be −0.02 ± 0.08 V. The check against measurements didn't settle which zero is better.\nFormal ionic charges on the same atoms, with no electronic screening, would give −0.52 ± 0.32 V from the blank.\nIn 4 of the cells, HSE06 at fixed atoms moves the shift by −0.05 ± 0.01 V. That isn't included.\nMeasured with Sc alone, in other stacks: −0.05 V for a whole film of its oxide, with fixed charge taken out (Adachi et al., ECS Transactions 11(4), 157, 2007).\nMeasured with Y alone, in other stacks: −0.14 V for 0.1 nm of its oxide, and −0.22 V for 0.7 nm (Zheng et al., IEEE Transactions on Electron Devices, 2022).\nSc: effective coordination number 4.7, with Sc–O bonds of 2.06 Å. Of its oxygens, 44% also bind Si and 57% Hf. Its depths have a standard deviation of 2.1 Å.\nY: effective coordination number 5.2, with Y–O bonds of 2.26 Å. Of its oxygens, 45% also bind Si and 57% Hf. Its depths have a standard deviation of 2.0 Å.\nAgainst the stack with no layer, Si–O–Si bridges change by −3.0 ± 0.2 a cell, and oxygens on just one Si by +6.0 ± 0.4. Against the blank, whose HfO₂ itself opens about two bridges, they change by −0.9 ± 0.2 and +1.9 ± 0.3.\nThickness added to the stack with no layer: +2.34 ± 0.03 Å. The melt was held 2.45 Å taller, by an assumed 33.8 Å³ for each added cation with its oxygen, so this thickness mostly repeats an input.\nGap of the whole slab: 5.04 ± 0.05 eV, against 5.09 in the blank. It is r²SCAN's mean of 3.93 eV, plus the 1.11 eV that HSE06 adds in 4 of the cells.\nIn r²SCAN the highest filled state lies 95% on O, with 34% in the two unmelted outer layers. In r²SCAN the lowest empty state lies 41% on O, 40% on Hf, 13% on Sc, with 54% in the two unmelted outer layers. A state's shares are as our DFT code divides it among the atoms, and another division would give other shares.\nEnergy to take in a cation from Sc₂O₃ (space group 206, relaxed in r²SCAN in VASP) and Y₂O₃ (space group 206, relaxed in r²SCAN in VASP): +0.10 ± 0.03 eV. It includes what the fast quench leaves in the glass.\nr²SCAN's root mean square force on the melted atoms was 0.19 eV/Å before it relaxed them. The largest force left in a cell has a median of 0.11 eV/Å, and is at most 3.00.", "run_times": ["melt and quench of 2 cells with the learned potential PET-MAD, 64 runs (164 atoms): 2,066 to 5,312 s each on 4 vCPUs (AMD EPYC, Intel Xeon).", "r²SCAN relaxation in our DFT code, 128 runs (164 atoms): 88 to 698 s each on 16 vCPUs (AMD EPYC, Intel Xeon).", "HSE06 single point in our DFT code, 4 runs (164 atoms): 453 to 908 s each on 16 vCPUs (AMD EPYC, Intel Xeon)."]}